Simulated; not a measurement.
{"formula": "Sr3MgZn8", "space_group": "R3m", "property": "Bader charges", "method": {"name": "r²SCAN, with Bader's analysis of the density", "program": "our DFT code", "known_error": "In our tests on over 100 crystals, our DFT code's and VASP's mean charges of an element differed by 0.01 e in the median, and by about 0.3 e at most, in perchlorates, where our DFT code's match a calculation with all the electrons."}, "notes": ["A Bader charge is not an oxidation state: in a salt it's usually smaller, and in an alloy it also counts how the atoms share the space.", "Our own script averages the atoms' charges, and gives any maximum of the density on a bond between two like atoms of a non-metal or metalloid to those atoms.", "Electrons between the atoms, as in an electride, count as an atom's unless the density has a maximum there."], "structure": {"cell": {"a": 5.614, "c": 27.504}, "sites": [["Sr", "3a", 0, 0, 0], ["Sr", "3a", 0, 0, 0.126], ["Sr", "3a", 0, 0, 0.5051], ["Mg", "3a", 0, 0, 0.63], ["Zn", "3a", 0, 0, 0.3128], ["Zn", "3a", 0, 0, 0.8185], ["Zn", "9b", 0.1666, 0.8334, 0.8991], ["Zn", "9b", 0.1692, 0.8308, 0.395]], "relaxed_in": "r²SCAN", "starting_structure": "a calculated one from the Alexandria database"}, "values": {"mean_charges_e": {"Sr": 1.22, "Mg": 1.3, "Zn": -0.62}, "mean_basin_volumes_Å3": {"Sr": 19.2, "Mg": 10.1, "Zn": 22.8}}, "ground_state": {"method": "r²SCAN", "program": "our DFT code", "energy_above_hull_meV_per_atom": 91, "magnetic_order": "none"}, "run_times": {"this_property": ["Our DFT code, r²SCAN single point with Bader charges (12 atoms, 392 k-points): 54 s on 4 vCPUs (Intel Xeon)."]}}